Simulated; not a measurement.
{"property": "capture of carriers at a defect's level", "host": "monoclinic HfO₂", "formula": "HfO2", "space_group": "P2_1/c", "defect": "F on a site of O next to Zr on a site of Hf", "symbol": "F_O–Zr_Hf", "level": "(+1/0)", "lies_on": "site 2 of O's 2 kinds (3 Hf at a mean 2.08 Å in the crystal)", "series": ["Capture at the levels of F_O–Zr_Hf in monoclinic HfO₂", "Capture at the (+1/0) level of F_O in monoclinic HfO₂, alone and with a neighbouring defect", "Capture at the (+1/0) level of Zr_Hf in monoclinic HfO₂, alone and with a neighbouring defect"], "method": "Every value is calculated by DFT, and not measured, in our plane-wave PAW DFT code. Each is under its method's name: the screened hybrid HSE06; DD-r²SCAN, which is r²SCAN with a share of 1/ε∞ = 0.22 of unscreened exact exchange; the middle-range hybrid HISS; or plain r²SCAN, whose gap is too narrow. The cell has 144 sites, on r²SCAN's lattice, with one mean-value k-point and smooth cutoffs centred on 510 eV (HSE06 and HISS) and 570 eV (DD-r²SCAN and r²SCAN). Each charge's start came from a search of many sites, shapes and spins in r²SCAN and HSE06, on an earlier build. HSE06 relaxed those starts. To find two states that a downhill path joins, one charge's structure is then given the other charge and relaxed. Each method relaxed both states at those spins, and followed each along the line through the minima, with closed shells kept unpolarised. Lower electronic states were searched for at both minima's structures, and not at the other points. The points take a looser SCF tolerance than the default, which moved a test's energy by under 0.2 meV. Where the carrier leaves its orbital on the defect, the difference of the two curves is extended as a straight line. Levels have Kumagai and Oba's correction (Phys. Rev. B 89, 195205), and count from that method's own band edges. The ions beyond the cell are added, as a second vibration that a point charge displaces, to the relaxation energies, Huang–Rhys factors, light, barriers and cross-sections. Cross-sections follow Alkauskas, Yan and Van de Walle (Phys. Rev. B 90, 075202), on each method's anharmonic curves. All take HSE06's electron–phonon coupling with the bands within 26 meV of the edge, uncorrected for the cell's charge, and a point charge's Sommerfeld factor at HSE06's harmonic mean mass. That analysis is by our own code. There is no spin–orbit coupling, dispersion term, vibrational entropy or narrowing of the gap by vibrations.", "lab_check": {"result": "This kind missed most of the marks that were set before it was compared with measurements. Only its levels passed. The figures are HSE06's, mostly for Si, Ge and GaN, and no gate oxide or silicon nitride was checked.", "levels": "Passed in HSE06 and DD-r²SCAN, and missed in the other two. 55 of 57 were found, and missed by 0.13 eV on average (10% of the gap), and by up to 0.67. DD-r²SCAN's missed by 0.13, HISS's by 0.18 and r²SCAN's by 0.28. Differences within a host missed by 0.14 eV, which is 90% of their mean size, though those over 0.2 eV had the right sign in 93% of pairs. The only three in oxides (Ga₂O₃ and ZnO) were all about 0.4 eV too shallow (34 to 71% of their depth). HSE06's gaps of GaN and AlN are 8% too narrow, and the other hybrids' 5 to 16% too wide. Oxides' gaps may be further off.", "relaxation_energies": "Missed. 20 were too large by 0.17 eV on average (53% of the measured mean), as an offset and not a factor, and the other hybrids' were larger still. In GaN about 0.07 eV of that comes from how the measured ones are defined. Changes within a host were good to 28%, and those over 0.1 eV had the right sign in 96% of pairs. Ten phonon energies were 37% too low, largely as they leave out the ions beyond the cell.", "light": "Missed. All 16 energies were too low, by 0.45 eV on average (17%; DD-r²SCAN's missed by 12% and HISS's by 11%) and by up to 1.3 in ZnO, though changes over 0.2 eV within a host all had the right sign. Ten widths in GaN were within 11% on average, but their order was unreliable.", "cross_sections": "Missed badly. 30 of 44 got a value. The 16 that release under three times their relaxation energy were off by a median factor of 10, and by up to 10⁵. The other 14 were off by a median factor of about 6,000, and by up to 10¹⁰ or more, nearly all too low, as were all 7 at attractive centres.", "barriers": "Missed. The cross-sections' own had a value for only 11, which missed by 0.02 eV on average, or as much as their size. Of the 16 classical barriers on the curves, 8 were under 0.1 eV, and the rest were 0.12 to 2.3 eV. So a high barrier or a small cross-section here doesn't show that the real capture is slow."}, "known_error": "A random sample, of 69 levels of 25 defects, was repeated in HSE06 in a cell about twice as large, at one k-point. In gaps over 2 eV the levels moved by 0.3% of the gap on average, the relaxation energies by 1.5% of their mean and the barriers by 5% of theirs. In narrower gaps those were 1.3%, 7% and 27%, the last mostly in a few cases. Cross-sections typically moved under twofold, but at worst by over 10⁵ (in Ge). By the later, fuller set of those repeats, about one in nine distances between the minima, and one in seven Huang–Rhys factors, moved by 10% or more. Searching 26 crossings in all coordinates changed their barriers by about 20% of their mean, and lowered 5 by over 0.1 eV. In a small cell, VASP's HSE06 repeated 172 sums of the two relaxation energies to 0.3% of their mean in the wider gaps, and to 0.5% in the narrower. In one more it ended in another electronic state, and was 55% higher. A barrier that rests on an extended curve is rough. Searching 61 defects again, with three times the random moves, found a lower state at 7 of their 183 stable charges (4%).", "definitions": "Q is the mass-weighted distance along the straight line from the higher charge's minimum (x = 0) to the lower's (x = 1). A charge's relaxation energy is its energy at the other's structure above its own minimum. Its phonon energy is from the cell's curvature along Q about that minimum, and its Huang–Rhys factor counts the phonons in its relaxation. A barrier on the curves is the least classical energy at which the two states meet, with the carrier at its band's edge. Tunnelling or a crossing off the line can make a real activation energy far lower, and a repulsive centre's field adds to it. Marcus's is (released − λ)²/4λ, for the mean relaxation energy λ, where the two are within twofold. A capture is inverted if it releases more than the final charge's relaxation energy. Light's energies are vertical ones, between the level and that band's edge. They're given where they lie in the gap and both charges keep the carrier on the defect, and don't show that it glows. A width is at half height, for a Gaussian. It takes one vibration along the line for all those in the cell, and so is narrower than they would give wherever soft and stiff ones both take part. A cross-section is for direct capture by many phonons alone, into one final structure, and is the coefficient over √(3kT/m), with the density-of-states mass. It leaves out capture through excited or hydrogen-like states, other vibrations, Auger capture and light, so a real one can be far larger. The carrier is taken to be in its band, though many oxides trap holes by themselves. A host's atom between the sites, with an empty site beside it, has sometimes just swung aside by about 1 Å, with its bonds whole. A small v is a vacancy.", "notes_with_values_in_HSE06_unless_they_name_another_method": ["In this host HSE06 traps a hole with no defect, about 0.11 eV from its band's edge. So a defect binds one only by as much as its level is deeper than that."], "band_gap_eV": {"HSE06": 5.72, "DD-r²SCAN": 6.58, "HISS": 6.58, "r²SCAN": 4.59}, "level_above_valence_band_eV": {"HSE06": 5.2, "DD-r²SCAN": 5.65, "HISS": 5.83, "r²SCAN": 4.36}, "distance_between_the_minima_u½Å": {"HSE06": 1.72, "DD-r²SCAN": 1.67, "HISS": 1.51, "r²SCAN": 1.66}, "longest_move_of_an_atom_Å": {"HSE06": 0.17, "DD-r²SCAN": 0.16, "HISS": 0.15, "r²SCAN": 0.16}, "part_of_each_relaxation_energy_from_ions_beyond_the_cell_eV": 0.28, "states": [{"charge": 1, "net_spin_μB": 0, "structure_in_HSE06": "One F lies on a 3-fold site of O, with 2 Hf at 2.14 to 2.28 Å, 1 Zr at 2.20 Å and 6 O at 2.49 to 2.77 Å. One Zr lies on a 7-fold site of Hf, with 6 O at 2.03 to 2.23 Å and 1 F at 2.20 Å. Those two atoms are 2.20 Å apart.", "relaxation_energy_eV": {"HSE06": 0.95, "DD-r²SCAN": 1.0, "HISS": 1.02, "r²SCAN": 0.83}, "phonon_energy_meV": {"HSE06": 44, "DD-r²SCAN": 47, "HISS": 53, "r²SCAN": 41}, "Huang_Rhys_factor": {"HSE06": 19.0, "DD-r²SCAN": 19.0, "HISS": 17.0, "r²SCAN": 17.0}}, {"charge": 0, "net_spin_μB": 1, "structure_in_HSE06": "One F lies on a 3-fold site of O, with 2 Hf at 2.11 to 2.25 Å, 1 Zr at 2.22 Å and 3 O at 2.49 to 2.70 Å. One Zr lies on a 7-fold site of Hf, with 6 O at 2.12 to 2.26 Å and 1 F at 2.22 Å. Those two atoms are 2.22 Å apart.", "relaxation_is_a_rough_one_from_an_extended_curve_in": "HSE06, DD-r²SCAN, HISS and r²SCAN", "relaxation_energy_eV": {"HSE06": 0.75, "DD-r²SCAN": 0.85, "HISS": 0.93, "r²SCAN": 0.6}, "phonon_energy_meV": {"HSE06": 40, "DD-r²SCAN": 43, "HISS": 49, "r²SCAN": 33}, "Huang_Rhys_factor": {"HSE06": 15.0, "DD-r²SCAN": 17.0, "HISS": 16.0, "r²SCAN": 13.0}}], "electron_capture": {"reaction": "F_O–Zr_Hf(+1) + e⁻ → F_O–Zr_Hf(0)", "centre": "attractive", "energy_released_eV": {"HSE06": 0.52, "DD-r²SCAN": 0.93, "HISS": 0.74, "r²SCAN": 0.22}, "barrier_rests_on_an_extended_curve_in": "HSE06, DD-r²SCAN, HISS and r²SCAN", "barrier_on_the_curves_eV": {"HSE06": 0.02, "DD-r²SCAN": 0.0, "HISS": 0.01, "r²SCAN": 0.06}, "Marcus's_barrier_eV": {"HSE06": 0.03, "DD-r²SCAN": 0.0, "HISS": 0.01, "r²SCAN": 0.08}, "absorbed_light_that_frees_the_carrier_eV": {"HSE06": 1.48, "DD-r²SCAN": 1.93, "HISS": 1.77, "r²SCAN": 1.05}, "doubts_on_the_cross_section": "A value over 2.7e-14 cm² passes what s-wave scattering allows at 300 K, so it only shows that the capture is very fast.", "direct_multiphonon_cross_section_at_300_K_cm²": {"HSE06": 5.8e-13, "DD-r²SCAN": 1e-12, "HISS": 5.3e-13, "r²SCAN": 1.2e-13}, "its_range_among_the_hybrids_in_decades": 0.3, "in_HSE06": {"coupling_eV_per_u½Å": 0.11, "coupling_taken_at": "F_O–Zr_Hf(0)", "Sommerfeld_factor_at_300_K": 10.0, "coefficient_at_300_K_cm³_per_s": 5.5e-06, "cross_section_cm²": {"150 K": 1.2e-12, "450 K": 3.8e-13}, "its_activation_energy_near_300_K_eV": -0.03}}, "hole_capture": {"reaction": "F_O–Zr_Hf(0) + h⁺ → F_O–Zr_Hf(+1)", "centre": "neutral", "energy_released_eV": {"HSE06": 5.2, "DD-r²SCAN": 5.65, "HISS": 5.83, "r²SCAN": 4.36}, "barrier_on_the_curves_eV": {"HSE06": "over 2.5", "DD-r²SCAN": "over 2.5", "HISS": "over 2.5", "r²SCAN": "over 2.5"}, "Marcus's_barrier_eV": {"HSE06": "over 2.5", "DD-r²SCAN": "over 2.5", "HISS": "over 2.5", "r²SCAN": "over 2.5"}, "emitted_light_eV": {"HSE06": 4.24, "DD-r²SCAN": 4.65, "HISS": 4.81, "r²SCAN": 3.54}, "its_width_at_0_K_eV": {"HSE06": 0.55, "DD-r²SCAN": 0.57, "HISS": 0.59, "r²SCAN": 0.53}, "doubts_on_the_cross_section": "In HSE06 the capture releases over three times its relaxation energy, where one vibration gives far too little, and other routes usually take over. The coupling along the line is very weak, as it is where symmetry forbids it, so other vibrations, or a band just past the edge, may carry the capture.", "direct_multiphonon_cross_section_at_300_K_cm²": {"HSE06": "under 1e-24", "DD-r²SCAN": "under 1e-24", "HISS": "under 1e-24", "r²SCAN": "under 1e-24"}, "in_HSE06": {"coupling_eV_per_u½Å": 0.0024, "coupling_taken_at": "F_O–Zr_Hf(0)", "Sommerfeld_factor_at_300_K": 1.0}}, "agreement_between_methods": {"the_level_lies": {"in the gap's upper half": "HSE06, DD-r²SCAN, HISS and r²SCAN"}, "the_lower_barrier_on_the_curves_is": {"the electron's": "HSE06, DD-r²SCAN, HISS and r²SCAN"}, "the_electron's_capture_is": {"not inverted": "HSE06, HISS and r²SCAN", "inverted": "DD-r²SCAN"}, "the_hole's_capture_is": {"inverted": "HSE06, DD-r²SCAN, HISS and r²SCAN"}, "range_of_λ_among_the_hybrids_as_percent_of_its_mean": 14}, "atoms_in_HSE06": {"orbital_that_takes_the_carrier": "By Löwdin's projections at x = 0.5 and one k-point, which can make like atoms differ, it has 57% on Zr1 (mostly d) and 6% on Hf5 (mostly d), and 4% on the half of the atoms that is furthest from the defect.", "bonds_and_near_distances_that_change_most_Å_from_+1_to_0": ["Hf4–O5 2.246 → 2.139", "O2–Zr1 2.107 → 2.196", "O1–Zr1 2.033 → 2.120", "O5–Zr1 2.147 → 2.234", "O3–Zr1 2.111 → 2.194", "Hf3–O1 2.148 → 2.100"], "columns": "atom | place at x = 0, in Å from the defect's middle | move to x = 1, in Å | moments at x = 0 and 1, in μB | Bader charges likewise", "nearest_atoms": ["F1 | 0.65 0.80 -0.37 | 0.07 -0.02 -0.07 | 0.00 0.03 | -0.81 -0.82", "Zr1 | -0.65 -0.80 0.37 | -0.02 0.07 0.02 | 0.00 0.56 | 2.75 2.36", "O1 | 1.14 -1.75 0.57 | 0.04 0.00 0.02 | 0.00 0.01 | -1.35 -1.36", "O2 | -1.67 -2.25 1.52 | -0.04 -0.04 0.01 | 0.00 0.02 | -1.40 -1.41", "O3 | -1.26 -2.21 -1.09 | -0.02 0.00 -0.03 | 0.00 0.01 | -1.40 -1.41", "O4 | 0.17 -0.02 2.17 | -0.01 -0.01 0.04 | 0.00 0.01 | -1.35 -1.37", "Hf1 | 2.44 1.96 -0.11 | 0.00 0.00 -0.01 | 0.00 0.01 | 2.78 2.77", "O5 | -2.16 0.41 1.30 | -0.14 0.01 0.09 | 0.00 0.04 | -1.40 -1.43", "O6 | -1.60 0.34 -1.30 | -0.04 0.02 -0.05 | 0.00 0.02 | -1.40 -1.42", "Hf2 | -0.17 1.51 -2.37 | 0.00 -0.01 -0.01 | 0.00 0.01 | 2.78 2.78", "O7 | 1.57 2.53 -1.98 | 0.01 0.01 -0.01 | 0.00 0.00 | -1.36 -1.37", "O8 | 1.14 3.35 0.60 | 0.00 0.00 -0.01 | 0.00 0.00 | -1.36 -1.36", "O9 | 1.02 -0.03 -2.98 | 0.01 0.00 -0.02 | 0.00 0.00 | -1.36 -1.36", "Hf3 | 1.89 -1.12 2.48 | -0.01 -0.01 -0.01 | 0.00 0.01 | 2.77 2.76", "Hf4 | -3.26 -1.13 2.51 | 0.01 0.00 0.00 | 0.00 0.03 | 2.77 2.76", "Hf5 | -2.79 1.89 -0.12 | 0.04 -0.03 0.01 | 0.00 0.08 | 2.77 2.73"]}, "curves_in_HSE06": {"columns": "x | Q in u½Å | the cell's energy in eV above its own minimum, of F_O–Zr_Hf(+1) | of F_O–Zr_Hf(0). Brackets mark a point that the curve leaves out, as one charge's electrons are changing their state there or before it, and a dash one that wasn't obtained.", "points": ["-1.90 | -3.27 | 2.607 | –", "-1.40 | -2.42 | 1.405 | –", "-0.93 | -1.60 | 0.605 | –", "-0.45 | -0.78 | 0.143 | (0.607)", "0.00 | 0.00 | 0.000 | (0.407)", "0.25 | 0.43 | 0.043 | 0.273", "0.50 | 0.86 | 0.170 | 0.132", "0.75 | 1.29 | 0.379 | 0.034", "1.00 | 1.72 | 0.670 | 0.000", "1.51 | 2.60 | 1.504 | 0.151", "2.01 | 3.46 | 2.638 | 0.604", "2.53 | 4.36 | 4.125 | 1.400", "3.08 | 5.31 | 6.020 | 2.597"]}, "host_crystal": {"primitive_cell_Å": ["5.1136 0.0000 -0.0068", "0.0000 5.1816 0.0000", "-0.8647 0.0000 5.2237"], "supercell_matrix": [[-1, 2, -1], [1, 2, 1], [2, -1, -1]], "nearest_image_Å": 12.4, "means_over_directions_in_r²SCAN": {"optical_permittivity": 4.55, "static_permittivity": 17.6, "mean_longitudinal_optical_phonon_meV": 83}, "masses_of_one_band_and_valley_in_HSE06": {"electron": {"density_of_states": 1.6, "harmonic_mean": 1.3}, "hole": {"density_of_states": 3.1, "harmonic_mean": 2.7}}}, "run_times": ["HSE06 relaxation and search for lower electronic states in our DFT code, 3 runs (144 atoms): 31 to 41 s each on one H100.", "HSE06 in our DFT code: both charges' relaxations, the points of both curves, and the searches for lower electronic states (144 atoms): 233 s on one H100.", "HSE06 relaxation of the perfect supercell, and band edges in the primitive cell, in our DFT code (144 atoms): 19 s on one H200.", "HSE06 electron–phonon couplings with the band edges in our DFT code (144 atoms): 184 s on one H100.", "DD-r²SCAN in our DFT code: both charges' relaxations, the points of both curves, and the searches for lower electronic states (144 atoms): 335 s on one H100.", "DD-r²SCAN relaxation of the perfect supercell, and band edges in the primitive cell, in our DFT code (144 atoms): 26 s on one H200.", "HISS in our DFT code: both charges' relaxations, the points of both curves, and the searches for lower electronic states (144 atoms): 320 s on one H100.", "HISS relaxation of the perfect supercell, and band edges in the primitive cell, in our DFT code (144 atoms): 49 s on one H200.", "r²SCAN in our DFT code: both charges' relaxations, the points of both curves, and the searches for lower electronic states (144 atoms): 1,176 s on 32 vCPUs (Intel Xeon 6975P-C).", "r²SCAN relaxation of the perfect supercell, and band edges in the primitive cell, in our DFT code (144 atoms): 21 s on 32 vCPUs (AMD EPYC)."]}